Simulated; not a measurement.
{"formula": "CaAu2F8", "space_group": "P4/mcc", "property": "electric field gradients and quadrupole couplings", "method": {"name": "r²SCAN", "program": "dft", "known_error": "These runs use's own PAW data, which differ from the ground state's."}, "notes": ["The gradients are for atoms at rest. Vzz is the tensor's principal value of largest size. A coupling is the size of eQVzz/h, for the isotope's tabulated quadrupole moment Q (Stone, IAEA, INDC(NDS)-0833, 2021).", "Spin–orbit coupling is left out, which can move the gradients at and beside Au. In our tests it moved some heavy elements' by next to nothing, and Bi's in Bi₂Se₃ by over half.", "The remaining notes are on the crystal's structure and ground state.", "In our tests on compounds of Rh, Ir, Pd, Pt or Au with oxygen or a halogen, the gap in r²SCAN was typically 30 to 50% narrower than HSE06's, which may itself be too wide."], "values": {"sites": {"Ca": {"Vzz_1e21_V_per_m2": 0.78, "asymmetry": 0.0, "isotope": "43Ca", "quadrupole_coupling_size_MHz": 0.767, "highest_NQR_line_MHz": 0.164}, "Au": {"Vzz_1e21_V_per_m2": -21.7, "asymmetry": 0.13, "Vzz_axis": "at right angles to c", "isotope": "197Au", "quadrupole_coupling_size_MHz": 287, "highest_NQR_line_MHz": 144}, "F": {"Vzz_1e21_V_per_m2": 22.2, "asymmetry": 0.07}}}, "structure": {"cell": {"a": 5.806, "c": 10.513}, "sites": [["Ca", "2a", 0, 0, 0.25], ["Au", "4e", 0, 0.5, 0], ["F", "16n", 0.1417, 0.3072, 0.1278]], "relaxed_in": "r²SCAN", "starting_structure": "a guess, made by putting other elements into another crystal's structure, and relaxing or resizing it with learned potentials"}, "ground_state": {"method": "r²SCAN", "program": "dft", "energy_above_hull_meV_per_atom": 0, "magnetic_order": "none"}, "notes_on_the_results": {"notes": ["Among the atoms of Au, Vzz lies along 4 different directions.", "By Löwdin's projections in the DFT code, Au's d orbitals hold 8.81 electrons, and dxy + dx²−y² − (dxz + dyz)/2 − dz² is −0.92, with z along the axis of Vzz. These counts move charge from anions to cations, so they compare only between sites with like neighbours, and to about 0.03 electron. A positive imbalance makes Vzz more positive, but uneven p orbitals, which aren't counted, often outweigh it.", "The gradient at Au is less sure than the known error says. Those of linear gold(I) were 11 to 38% too small, and those of square-planar gold(III) up to 1.9 mm/s off, most of all where the measured one is near zero."]}, "run_times": {"this_property": ["r²SCAN single point with electric field gradients (22 atoms, 128 k-points): 36 s on 4 vCPUs (Intel Xeon).", "r²SCAN single point (22 atoms, 128 k-points): 30 s on 4 vCPUs (AMD EPYC).", "Together these used 4.4 vCPU-minutes."]}}